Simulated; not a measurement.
{"formula": "Sr2MnCrN4", "space_group": "Pmmn", "property": "magnetocrystalline anisotropy and orbital moments", "method": {"name": "r²SCAN with spin–orbit coupling, in the projected form, by second variation", "program": "dft", "known_error": "On insulators with first-row d³ or high-spin d⁵ ions in our tests, it missed the measured anisotropy by up to 0.35 meV per magnetic atom. On eight of those in the DFT code, second variation missed by up to 0.13 meV, which was half of that crystal's measured value, and gave the wrong sign for one with a tiny anisotropy. r²SCAN has no unique form for spins that can tilt. On 60 random magnets with small cells, in the DFT code but with older PAW data and coarser k-meshes, the spin–orbit part in its multicollinear form, which we trust less, differed from the projected form's by a median of 21%, and had the other sign for 6. In the projected form, second variation came within 10% of self-consistent runs for 56 of the 58 of those that had both."}, "notes": ["These values belong to the calculated collinear order, which may well not be the real one, and another order would have others.", "In the calculated order, spins are opposed in half of the Mn–Mn pairs at 5.16 Å and in half at 5.63 Å. The real crystal's pattern can be another.", "The anisotropy is for 0 K, and includes the dipolar energy.", "An element's sites are numbered as they come in the structure.", "The remaining notes are on the crystal's structure and ground state.", "r²SCAN can choose the wrong magnetic order, or give one to a crystal that really has none."], "caution": "The crystal's structure or ground state is in some doubt; see the notes after the results.", "values": {"anisotropy_constant_MJ_per_m3": 0.13, "anisotropy_energy_meV_per_magnetic_atom": 0.099, "easy_axis": "c", "hard_axis": "[−0.65 1 0]", "direction_is_clear_of_the_known_error": false}, "structure": {"origin_choice": 2, "cell": {"a": 5.661, "b": 6.902, "c": 6.018}, "sites": [["Sr", "4e", 0.25, 0.0026, 0.2531], ["Mn", "2a", 0.25, 0.25, 0.7143], ["Cr", "2b", 0.25, 0.75, 0.6852], ["N", "4e", 0.25, 0.5291, 0.8323], ["N", "4f", 0.5083, 0.25, 0.491]], "relaxed_in": "r²SCAN", "starting_structure": "a calculated one from the Alexandria database"}, "ground_state": {"method": "r²SCAN", "program": "dft", "energy_above_hull_meV_per_atom": 73, "magnetic_order": "antiferromagnetic"}, "notes_on_the_results": {"notes": ["Spin–orbit coupling is added to the collinear state by second variation. In r²SCAN the spin moments within atomic spheres are Mn ±3.44, N1 ±0.04 μB. Without spin–orbit coupling, and on a rough k-mesh, the gap is about 0.7 eV.", "The easiest direction comes out as c. Spins along [1 0.44 0] cost 0.099 meV per magnetic atom more, and along [−0.65 1 0], the hardest, 0.111. The barrier between the first two is K = 0.134 MJ/m³. In our tests on insulators semilocal functionals have missed by as much as this K, so which direction is easiest is in some doubt. The order has less symmetry than the crystal, and these directions are for one of its domains.", "In meV per magnetic atom, the energy along [1 0.44 0] less that along c is made of +0.100 from spin–orbit coupling in second variation and −0.001 from the dipolar fields between the atoms (without a sample's shape). Half the change in each element's spin–orbit energy is Sr +0.008, Mn +0.073, Cr +0.019, N +0.000. That splits what two elements cause together equally between them, and would add up to the first part if second order were exact.", "Orbital moments projected on orthogonalised (Löwdin) atomic orbitals are all under 0.002 μB.", "The dipolar part is summed over the spin density of the run without spin–orbit coupling. It leaves out each atom's field on itself, taking an atom to be all the points that lie nearest to it. With touching spheres as the atoms, it would be +0.003 meV per magnetic atom, in place of −0.001.", "In its projected form, r²SCAN sees the spin density only along the direction that is being tested, so a tilt of the spins away from that direction has no exchange field.", "The finest k-mesh has 256 points, with a smearing of 0.05 eV. The directions are compared by their free energies at that smearing. The PAW data and the cutoff, of 561 eV, are the defaults of the DFT code.", "The remaining notes are on the crystal's structure and ground state.", "Without a U, the gap in r²SCAN of a compound with moments on an open d shell can be several times too narrow."]}, "run_times": {"this_property": ["r²SCAN single point (32 atoms, 32 k-points, spin-polarised): 73 s on 8 vCPUs (Intel Xeon).", "NumPy and SciPy, dipolar sum over the spin density: 40 s on 8 vCPUs (Intel Xeon).", "r²SCAN single point with force-theorem magnetic anisotropy, continued from the converged state, 2 runs (32 atoms, 32 k-points, spin-polarised): 2.6 min and 12 min (256-point k-mesh for the non-self-consistent bands) on 8 vCPUs (Intel Xeon).", "Together these used 2.2 vCPU-hours."]}}